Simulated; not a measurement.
{"formula": "Mo2O4(P2O7)", "space_group": "Pnma", "property": "orbital make-up of the electronic states", "method": {"name": "r²SCAN, with Löwdin's projections of the states", "program": "our DFT code", "known_error": "In our tests on 61 crystals, our DFT code and VASP agreed within 0.05 eV on a centre and 1 point on a share nine times in ten, but another choice of orbitals often changes a share by 10 to 60% of itself, and typically moves a centre by 0.1 eV, or by 0.3 for an early metal's d and 0.7 for a metal's p."}, "notes": ["Our DFT code projects the states on free atoms' orbitals, made orthogonal by Löwdin's method, and our own script averages over energy, so counts and shares are approximate.", "A shell's centre is the mean energy of the middle 80% of its filled states, over all its element's atoms, and its marks are the means around their 10% and 90% points. Its count includes its share of the bonds, so a formally empty shell has one too.", "What a shell has below the lowest energy that is counted, as in the 2s bands of N, O and F, is left out, so its count can be short.", "Energies are from the valence-band top, and states are counted down to −12 eV. A shell may have gaps between its marks, so its centre is a mean and needn't be a level. Weight in a distant band can pull a mark far out, and the centre too.", "The shares of the highest filled and the lowest empty state are means over any states that are degenerate with them. Those within 0.3 eV can differ, since a flatter band nearby can outweigh that state.", "The rest of the states lies in shells that aren't named, such as most elements' outer s, or in no orbital, as between the atoms. Most metals' empty p shells aren't projected on, so their neighbours' counts and shares take in part of that weight.", "The remaining notes are on the crystal's structure and ground state.", "A real form can lie above another if it is made at high pressure or temperature. DFT can also misrank two forms, as r²SCAN puts rutile above anatase, and hcp Co above bcc.", "In a wide-gap oxide of Ti, V, Nb, Ta, Mo or W, the gap in r²SCAN is typically 0 to 15% below the measured edge of absorption, by our tests."], "structure": {"cell": {"a": 12.681, "b": 6.315, "c": 10.621}, "sites": [["Mo", "4c", -0.0005, 0.25, 0.2231], ["Mo", "4c", 0.2498, 0.25, 0.4778], ["P", "4c", 0.0306, 0.25, 0.6883], ["P", "4c", 0.3436, 0.25, 0.9861], ["O", "4c", 0.046, 0.25, 0.0758], ["O", "4c", 0.107, 0.25, 0.5806], ["O", "4c", 0.112, 0.25, 0.3145], ["O", "4c", 0.3299, 0.25, 0.6019], ["O", "4c", 0.3363, 0.25, 0.3516], ["O", "4c", 0.4101, 0.25, 0.1006], ["O", "4c", 0.414, 0.25, 0.8633], ["O", "8d", 0.037, 0.0547, 0.7719], ["O", "8d", 0.2265, 0.5558, 0.4703]], "relaxed_in": "r²SCAN", "starting_structure": "a measured one from the Crystallography Open Database"}, "values": {"filled_shells": {"Mo 4d": {"electrons_per_atom": 3.4, "centre_eV": -3.9, "lower_mark_eV": -6.5, "upper_mark_eV": -2.1}, "P 3p": {"electrons_per_atom": 1.1, "centre_eV": -5.5, "lower_mark_eV": -9.1, "upper_mark_eV": -2.1}, "O 2p": {"electrons_per_atom": 4.8, "centre_eV": -2.68, "lower_mark_eV": -6.4, "upper_mark_eV": -0.5}}, "shares_within_0.3_eV_of_the_valence_band_top_percent": {"O 2p": 98, "the rest": 1}, "shares_within_0.3_eV_of_the_conduction_band_bottom_percent": {"Mo 4d": 63, "O 2p": 30, "P 3p": 2, "the rest": 5}, "shares_of_the_highest_filled_state_percent": {"O 2p": 99, "the rest": 1}, "shares_of_the_lowest_empty_state_percent": {"Mo 4d": 65, "O 2p": 28, "P 3p": 2, "the rest": 5}}, "ground_state": {"method": "r²SCAN", "program": "our DFT code", "energy_above_hull_meV_per_atom": 17, "magnetic_order": "none"}, "notes_on_the_results": {"notes": ["The remaining notes are on the crystal's structure and ground state.", "The crystal lies 17 meV per atom above another structure of this formula, one built by analogy with a form of W₂P₂O₁₁, in space group Pnma too but with its atoms arranged differently."]}, "run_times": {"this_property": ["Our DFT code, r²SCAN single point with density of states (60 atoms, 36 k-points, 270-point k-mesh for the density of states): 5.6 min on 16 vCPUs (AMD EPYC)."]}}